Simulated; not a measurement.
{"formula": "Zn2V3O8", "space_group": "P1", "property": "lattice thermal conductivity", "of": {"temperature_K": 300}, "method": {"name": "the phonons' Boltzmann equation with three-phonon, four-phonon and isotope scattering but none by spins, and wave-like tunnelling between branches, on forces from r²SCAN+U", "program": "The DFT code, phono3py 4.13 and FourPhonon 1.3, with our own scripts for the force constants", "known_error": "In our test of r²SCAN near 300 K on 44 crystals that are bonded in three dimensions, it lay typically 13% above single crystals' measured values and 50% above polycrystals', and one in ten was off by a factor of 2. None of those was a metal or a magnet, or held hydrogen."}, "notes": ["The crystal is taken as perfectly ordered, and any mixing of its elements on one kind of site, as in a solid solution, would usually lower the conductivity, and greatly if their masses differ widely.", "The conductivity is a mean over directions, for the perfect lattice as it is at 0 K, whether or not that survives to this temperature.", "The force constants were fitted to the forces in 142 randomly displaced supercells, with Born charges found by perturbation theory with PBEsol+U, on the crystal as relaxed in that, with a U of 2.4 eV on V.", "The forces are those of the ferrimagnetic state that was calculated, at 0 K. Heat that the spins carry is left out, and so is their scattering of phonons. That scattering would lower the lattice's part, above all where the spins are disordered. In our test at 300 K, MnF₂, MnO and MnTe, and NiO and Fe₂O₃ with a U, came out at 0.7 to 1.4 times their measured conductivities, but Cr₂O₃ at 3.4 times.", "The strongest bonds set the cubic forces' share, which says little of a loosely held atom.", "The carriers' medians are weighted by the heat that each mode carries, and that of the free path needn't be the product of the other two. These medians follow whichever modes still carry the heat, so more scattering can raise them.", "Branches are counted from the lowest at each wavevector.", "The phonons' mesh has 729 wavevectors, and a listed mode's share of the heat is that of all its equivalent wavevectors together. The modes nearest Γ also stand for the longer waves that the mesh misses, so their shares, and those of the lowest frequencies, depend on the mesh.", "Tunnelling between branches is in the conductivity, and is left out of the shares of the heat and of the medians.", "The grains' walls are taken to scatter every phonon. The values by axis within one grain have the bulk crystal's tunnelling.", "An element's sites are numbered in the order in which the structure lists them.", "The heat capacity and the diffusivity too are the vibrations' alone.", "Wavevectors q are in the reciprocal axes of the conventional cell.", "The remaining notes are on the crystal's structure and ground state.", "r²SCAN+U can choose the wrong magnetic order, or give one to a crystal that really has none.", "A U can give moments to a compound with one d electron that really has none, as it does the metal SrVO₃, and VO₂, whose ions really pair.", "With a U, an order of the d orbitals can distort a crystal far more than it really does."], "caution": "The crystal's structure or ground state is in some doubt; see the notes after the results.", "structure": {"cell": {"a": 4.987, "b": 5.876, "c": 5.894, "alpha": 60.18, "beta": 89.2, "gamma": 72.54}, "sites": [["Zn", "1a", 0, 0, 0], ["Zn", "1a", 0.2793, 0.2439, 0.3809], ["V", "1a", 0.1148, 0.644, 0.677], ["V", "1a", 0.6235, 0.6022, 0.9562], ["V", "1a", 0.6321, 0.6177, 0.4164], ["O", "1a", 0.392, 0.4197, 0.5555], ["O", "1a", 0.3928, 0.8435, 0.5782], ["O", "1a", 0.3993, 0.4041, 0.0271], ["O", "1a", 0.42, 0.8452, 0.0694], ["O", "1a", 0.8636, 0.4021, 0.2879], ["O", "1a", 0.8798, 0.8292, 0.3446], ["O", "1a", 0.8825, 0.4028, 0.7869], ["O", "1a", 0.8982, 0.8279, 0.8132]], "relaxed_in": "r²SCAN+U (U = 1 eV on V)", "starting_structure": "a calculated one from the Alexandria database"}, "values": {"conductivity_W_per_m_K": 8.1, "conductivity_by_axis_W_per_m_K": {"a": 8.5, "b": 7.6, "c": 9.0}, "principal_conductivities_W_per_m_K": [6.6, 8.3, 9.2], "isotopically_pure_conductivity_W_per_m_K": 8.1, "conductivity_in_100_nm_grains_W_per_m_K": 4.4, "conductivity_by_axis_within_one_100_nm_grain_W_per_m_K": {"a": 5.1, "b": 3.8, "c": 5.2}, "frequency_below_which_heat_is_carried_in_100_nm_grains_cm-1": {"50%": 70, "90%": 194}, "percent_of_heat_by_the_lowest_three_branches_in_100_nm_grains": 82, "lattice_thermal_diffusivity_mm2_per_s": 2.8, "isochoric_heat_capacity_MJ_per_m3_K": 2.85, "heat_carriers": {"median_free_path_nm": 84, "median_speed_km_per_s": 3.6, "median_lifetime_ps": 22, "percent_of_heat_capacity_that_carries_half_the_heat": 0.4}, "frequency_below_which_heat_is_carried_cm-1": {"50%": 54, "90%": 114}, "percent_of_heat_by_frequency_cm-1": {"0 to 25": 13, "25 to 50": 32, "50 to 75": 29, "75 to 100": 14, "100 to 125": 4, "125 to 150": 2, "150 to 175": 1, "175 to 200": 1, "200 to 225": 1, "over 225": 4}, "percent_of_heat_by_branch": {"1": 36, "2": 35, "3": 20, "4": 1, "5": 1, "6": 1, "7 to 39": 7}, "modes_that_carry_the_most_heat": [{"branch": 1, "at": "q = (0, 0, 1/9)", "equivalent_wavevectors": 2, "frequency_cm-1": 24, "speed_km_per_s": 3.8, "lifetime_ps": 140, "percent_of_heat": 3.8}, {"branch": 1, "at": "q = (0, 1/9, 1/9)", "equivalent_wavevectors": 2, "frequency_cm-1": 24, "speed_km_per_s": 3.8, "lifetime_ps": 120, "percent_of_heat": 3.1}, {"branch": 3, "at": "q = (0, 1/9, 1/9)", "equivalent_wavevectors": 2, "frequency_cm-1": 50, "speed_km_per_s": 6.9, "lifetime_ps": 32, "percent_of_heat": 2.8}, {"branch": 1, "at": "q = (1/9, 0, 0)", "equivalent_wavevectors": 2, "frequency_cm-1": 22, "speed_km_per_s": 3.3, "lifetime_ps": 120, "percent_of_heat": 2.7}, {"branch": 3, "at": "q = (1/9, 0, 0)", "equivalent_wavevectors": 2, "frequency_cm-1": 57, "speed_km_per_s": 7.0, "lifetime_ps": 24, "percent_of_heat": 2.5}, {"branch": 3, "at": "q = (0, 1/9, 0)", "equivalent_wavevectors": 2, "frequency_cm-1": 50, "speed_km_per_s": 6.3, "lifetime_ps": 32, "percent_of_heat": 2.3}, {"branch": 2, "at": "q = (0, 1/9, 1/9)", "equivalent_wavevectors": 2, "frequency_cm-1": 28, "speed_km_per_s": 4.2, "lifetime_ps": 70, "percent_of_heat": 2.2}, {"branch": 3, "at": "q = (0, 0, 1/9)", "equivalent_wavevectors": 2, "frequency_cm-1": 50, "speed_km_per_s": 6.9, "lifetime_ps": 26, "percent_of_heat": 2.2}], "heat_capacity_weighted_anharmonic_linewidth_percent_of_frequency": 2.9, "cubic_forces_at_classical_thermal_displacements_percent_of_harmonic": 16, "four_phonon_percent_of_heat_carrying_phonons_scattering": 8, "tunnelling_percent_of_conductivity": 6}, "ground_state": {"method": "r²SCAN+U", "program": "dft", "energy_above_hull_meV_per_atom": 30, "magnetic_order": "ferrimagnetic"}, "notes_on_the_results": {"notes": ["The direction of the lowest principal value lies 3° from the normal to a and c.", "The conductivity would be 8% higher without four-phonon scattering, and unchanged in the relaxation-time approximation.", "Our own correction for the longest sound waves, which phono3py's mesh samples poorly, gives 18% of the conductivity.", "Tunnelling isn't calculated again for the mean values without four-phonon scattering, with one isotope of each element and in grains, but is held at 0.47 W/(m K).", "By the fitted force constants, the lowest optical mode at Γ is 108 cm⁻¹, with 55% of its kinetic energy on Zn (28% on Zn1 and 27% on Zn2) and 38% on V (25% on V3 and 11% on V1); and the lowest mode of the waves that double the cell, at q = (0, 1/2, 0), is 45 cm⁻¹, moving the atoms mostly along a, with 44% of its kinetic energy on V (16% on V1 and 14% on V3), 29% on Zn (16% on Zn2 and 13% on Zn1) and 27% on O.", "A separate calculation of its harmonic spectrum, by frozen waves, found no imaginary mode at its own wavevectors.", "The remaining notes are on the crystal's structure and ground state.", "The crystal's relaxation began in space group C2/m with 13 atoms in the primitive cell, and didn't keep that symmetry.", "Against the structure on which the magnetic orders were first compared, the lowest one's relaxation strains the crystal by up to 1.6% and shifts atoms by up to 0.14 Å."]}, "run_times": {"this_property": ["Drawing of randomly displaced supercells: 4 s on 4 vCPUs (Intel Xeon).", "r²SCAN+U single point, 146 runs (spin-polarised): from 50 s (78 atoms, 2×2×2 k-mesh) to 7.4 min (130 atoms, 8 k-points) on 16 vCPUs, summing to 5.1 h.", "PBEsol+U single point, 2 runs (26 atoms, 32 k-points, spin-polarised): 27 to 31 s each on 4 vCPUs (AMD EPYC).", "PBEsol+U single point, 2 runs (spin-polarised): 16 s (13 atoms, 288 k-points) and 59 s (26 atoms, 160 k-points) on 16 vCPUs (AMD EPYC).", "PBEsol+U search for the lowest filling of the orbitals (26 atoms, 12 k-points, spin-polarised, light settings): 4.3 min on 4 vCPUs (AMD EPYC).", "PBEsol+U relaxation, 2 runs (26 atoms, spin-polarised): 35 s (32 k-points, 8 steps) and 38 s (80 k-points, 2 steps) on 16 vCPUs (AMD EPYC).", "PBEsol+U single point with band energies, 3 runs (13 atoms, 288 k-points, spin-polarised): from 25 s (bands at 15 k-points) to 39 s (bands at 248 k-points) on 16 vCPUs (AMD EPYC), summing to 90 s.", "PBEsol+U DFPT permittivity and Born charges with their ground state (13 atoms, 180 k-points, 360-point k-mesh for the field's response in a reduced basis, 10×10×10 k-mesh for the sum of the electric susceptibility, spin-polarised): 6.5 min on 16 vCPUs (AMD EPYC).", "phono3py and FourPhonon, phonon Boltzmann transport with three-phonon scattering and randomly sampled four-phonon processes, after a fit of force constants to given forces (13 atoms, 729 three-phonon q-points): 25 min on 16 vCPUs (AMD EPYC).", "Together these used 91 vCPU-hours."]}}